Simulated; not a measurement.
{"material": "amorphous Ga₁₃Se₈₇", "family": "selector and phase-change alloys", "design": {"base": "Se", "second": "Ga", "second_percent": 13, "third": null, "third_percent": 0, "fourth": null, "fourth_percent": 0}, "nominal_atomic_percent": {"Ga": 13.0, "Se": 87.0}, "method": "One cell of this glass. A learned potential (a NEP) made a melt of about 100 atoms at 1400 K. The DFT code then cooled it on r²SCAN+rVV10's own forces, from 1200 to 300 K at 14 K/ps under 0.3 GPa, at Γ, with large-core PAW datasets, a cutoff of 300 eV, a smearing of 0.15 eV, steps of 10 fs and a loose convergence of the electrons. It then relaxed the atoms and the volume at 0 K, with its usual datasets. One cell's values scatter about the glass's. The load was chosen to bring six trial glasses near their measured densities when a learned potential cooled them. So fast a quench leaves more disorder than a real glass has, and the composition may really crystallise or unmix. The DFT code calculated the cells in r²SCAN+rVV10 at Γ, without spin. A cell counts as relaxed if no force is over 0.15 eV/Å. A learned potential proposes how the ions follow a strain or a field, and directions in which it slides are pinned. That can leave one cell's modulus a fifth too high. The moduli are Voigt's averages, an upper bound. Neighbours are counted within 0.4 Å of the sum of their covalent radii but not across four-membered rings, and their means are over the atoms. The mean bond length averages each kind of bond's median. The formation energy is from the elements' crystals, in the same build and at the same cutoff but on their own k-meshes, with no correction. The electrons' responses are plain r²SCAN's. ε∞ and the Born charges are by perturbation theory, on a shifted 2×2×2 mesh. The spectrum is the DFT code's, of independent electrons on a 2×2×2 mesh, with the empty bands raised by HSE06's shift. Tauc's line is fitted where α is 100,000 to 400,000 per cm. The index is at 1550 nm, from that spectrum alone. The index leaves out the defects' absorption, below the Tauc gap or under 0.25 eV in r²SCAN. From that cut up to the foot of the range of Tauc's fit, or to 0.2 eV above the cut if that is higher, ε₂ is capped by a curve of Tauc's form, (1 − cut/E)², which is scaled to meet the spectrum there, so that ε₂ falls to zero with no step. That shape is a choice. The cut, and the share of ε₂ that the cap keeps, are the whole glass's. A nearly gapless cell's index can be a fifth from the others'. In plain r²SCAN this cell's gap is 0.99 eV at Γ, but 0.90 eV on the spectrum's mesh, so a gap at Γ overstates its band gap.", "check_against_measurements": "None of these values has been checked against measurements.", "atoms_in_the_cell": {"Ga": 14, "Se": 90}, "density_g_per_cm3": 4.6, "youngs_modulus_gpa": null, "mean_coordination": 2.462, "mean_bond_length_angstrom": 2.402, "formation_energy_ev_per_atom": -0.13, "static_dielectric_constant": 12.756, "refractive_index": 2.88, "tauc_gap_ev": null, "bulk_modulus_gpa": null, "shear_modulus_gpa": null, "electronic_dielectric_constant": 8.636, "hse06_gap_between_levels_at_gamma_ev": 1.499, "failures": [], "structure_relaxed_by_dft": {"cubic_cell_side_angstrom": 14.29, "positions_angstrom": {"Ga": [[3.74, 6.863, 14.098], [0.622, 6.504, 13.876], [13.581, 2.782, 9.614], [7.881, 7.409, 0.201], [1.339, 9.112, 8.613], [8.959, 10.645, 11.986], [1.046, 12.447, 7.551], [0.87, 6.163, 6.444], [3.254, 10.211, 5.509], [7.245, 10.581, 5.139], [8.677, 10.512, 8.313], [12.135, 4.098, 13.356], [5.496, 8.869, 2.674], [2.14, 13.8, 10.736]], "Se": [[12.056, 6.96, 5.421], [5.066, 3.281, 8.116], [2.822, 1.773, 11.002], [5.753, 6.872, 1.241], [14.187, 7.1, 4.464], [6.24, 6.326, 9.897], [6.066, 12.217, 3.804], [7.243, 5.481, 6.441], [11.699, 8.465, 13.753], [5.451, 11.314, 11.187], [7.259, 4.947, 11.477], [1.045, 10.201, 6.457], [1.267, 13.39, 0.19], [0.594, 10.501, 10.447], [13.71, 3.465, 2.591], [9.708, 9.194, 6.517], [11.773, 2.151, 8.205], [13.049, 12.954, 8.008], [3.104, 8.855, 3.404], [7.902, 14.038, 7.089], [3.104, 9.182, 13.731], [4.856, 8.939, 7.139], [6.348, 11.01, 7.442], [0.77, 9.054, 13.737], [2.814, 12.579, 12.911], [9.624, 12.774, 8.088], [10.68, 1.169, 4.904], [3.702, 5.644, 12.022], [8.864, 6.239, 12.654], [2.978, 12.53, 8.931], [12.152, 8.334, 7.36], [4.937, 13.725, 13.587], [0.325, 3.842, 6.405], [1.208, 2.048, 3.195], [10.257, 11.116, 1.2], [10.674, 5.152, 9.944], [9.864, 3.212, 13.103], [10.117, 4.15, 2.626], [5.936, 9.11, 11.872], [9.566, 10.949, 4.914], [12.437, 7.969, 11.501], [9.291, 9.191, 10.168], [12.53, 12.489, 5.729], [12.573, 9.989, 10.359], [11.466, 4.492, 7.877], [12.588, 6.193, 0.283], [2.154, 5.727, 1.179], [5.695, 14.263, 9.558], [7.362, 9.71, 13.671], [9.996, 14.209, 10.612], [2.856, 3.149, 4.636], [11.045, 11.08, 13.187], [3.65, 12.485, 4.756], [4.397, 1.14, 7.785], [10.501, 0.918, 13.047], [9.503, 7.758, 1.932], [14.047, 13.449, 10.983], [7.274, 3.28, 7.147], [6.645, 8.331, 4.679], [3.306, 6.509, 6.429], [3.212, 6.497, 4.08], [1.431, 6.196, 11.612], [8.0, 6.669, 8.337], [1.32, 3.146, 8.459], [13.772, 14.214, 4.72], [3.646, 8.72, 9.204], [7.567, 12.502, 11.358], [9.428, 0.38, 1.917], [10.45, 3.486, 4.898], [1.543, 11.705, 1.859], [14.181, 10.152, 1.475], [3.499, 2.611, 0.703], [8.925, 1.788, 9.781], [8.806, 6.043, 3.347], [6.173, 10.996, 1.768], [14.184, 7.154, 8.47], [13.242, 2.451, 0.486], [4.361, 0.417, 1.245], [4.976, 2.251, 4.201], [5.383, 3.533, 13.914], [6.217, 4.013, 3.224], [11.214, 13.012, 2.046], [13.572, 1.402, 11.658], [7.092, 3.131, 1.258], [1.633, 13.932, 5.694], [8.592, 0.011, 4.824], [6.756, 1.629, 10.763], [1.397, 2.096, 12.844], [8.617, 14.183, 14.078], [12.828, 4.756, 11.036]]}}, "notes_on_the_results": {"why_null": "Values of tauc_gap_ev that aren't known to be sound are left out. Values of youngs_modulus_gpa, bulk_modulus_gpa and shear_modulus_gpa that aren't known to be sound are left out."}, "run_times": ["melt and quench on a learned NEP in LAMMPS, and an anneal on PET-MAD-S 1.6, of which only 4 hot melts are used here, 6 runs (97 to 104 atoms): 991 to 1,168 s each on 4 vCPUs (AMD EPYC).", "r²SCAN+rVV10 dynamics in the DFT code, for one of a quench's four stages, 16 runs (97 to 104 atoms): 162 to 287 s each on one H100.", "r²SCAN+rVV10 relaxation, 4 runs (97 to 104 atoms): 234 to 393 s each on 8 vCPUs (Intel Xeon).", "r²SCAN optical spectrum and HSE06 levels in the DFT code, 4 runs (97 to 104 atoms): 99 to 515 s each on 16 vCPUs (AMD EPYC, Intel Xeon).", "r²SCAN+rVV10 elastic constants in the DFT code, with the ions' moves proposed by the learned potential PET-MAD-S 1.6, 4 runs (97 to 104 atoms): 225 to 343 s each on 16 vCPUs (AMD EPYC).", "r²SCAN response to a field in the DFT code, 3 runs (97 to 104 atoms): 18 to 25 s each on one H100.", "r²SCAN+rVV10 force constants in the DFT code, along moves proposed by the learned potential PET-MAD-S 1.6, 3 runs (97 to 104 atoms): 123 to 187 s each on 16 vCPUs (AMD EPYC, Intel Xeon)."]}